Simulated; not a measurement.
{"formula": "MgMn5Rh6", "space_group": "Immm", "property": "electric field gradients and quadrupole couplings", "method": {"name": "r²SCAN", "program": "dft", "known_error": "In our tests on 74 crystals, none a known magnet or with a U, 83 quadrupole couplings lay typically 10% from the measured ones, but small ones can be far off, and in four salts with nearly degenerate d orbitals Fe's Mössbauer splittings were mostly 1.6 to 3 times too large."}, "notes": ["The gradients are for atoms at rest. Vzz is the tensor's principal value of largest size. A coupling is the size of eQVzz/h, for the isotope's tabulated quadrupole moment Q (Stone, IAEA, INDC(NDS)-0833, 2021). A site's number counts its element's sites in the structure's order.", "The gradients are those of the magnetic state, whose order, uneven filling of the orbitals or slight distortion can give a site a gradient or an asymmetry that the structure's symmetry forbids. Where it makes a site's atoms differ, the largest is given. An NQR line leaves out the hyperfine field of that order, which would split it.", "The remaining notes are on the crystal's structure and ground state.", "r²SCAN can give a metal moments that are too large, or that the real one lacks, and can choose the wrong order.", "r²SCAN's large moments on Mn made several metals' volumes over 5% too large in our tests."], "caution": "Some of these results are doubtful; see the notes after them.", "structure": {"cell": {"a": 4.268, "b": 6.141, "c": 12.867}, "sites": [["Mg", "2a", 0, 0, 0], ["Mn", "2d", 0.5, 0, 0.5], ["Mn", "4i", 0, 0, 0.3342], ["Mn", "4j", 0.5, 0, 0.1645], ["Rh", "4h", 0, 0.2453, 0.5], ["Rh", "8l", 0, 0.2534, 0.1699]], "relaxed_in": "r²SCAN", "starting_structure": "a calculated one from the Alexandria database"}, "values": {"sites": {"Mg": {"Vzz_1e21_V_per_m2": -0.2, "asymmetry": 0.03, "isotope": "25Mg", "quadrupole_coupling_size_MHz": 0.966, "highest_NQR_line_MHz": 0.29}, "Mn1": {"Vzz_1e21_V_per_m2": 0.69, "asymmetry": 0.04, "Vzz_axis": "along b", "isotope": "55Mn", "quadrupole_coupling_size_MHz": 5.49, "highest_NQR_line_MHz": 1.65}, "Mn2": {"Vzz_1e21_V_per_m2": 0.54, "asymmetry": 0.36, "Vzz_axis": "along a", "isotope": "55Mn", "quadrupole_coupling_size_MHz": 4.34, "highest_NQR_line_MHz": 1.27}, "Mn3": {"Vzz_1e21_V_per_m2": 0.71, "asymmetry": 0.7, "Vzz_axis": "along a", "isotope": "55Mn", "quadrupole_coupling_size_MHz": 5.63, "highest_NQR_line_MHz": 1.57}, "Rh1": {"Vzz_1e21_V_per_m2": -2.6, "asymmetry": 0.08}, "Rh2": {"Vzz_1e21_V_per_m2": -1.21, "asymmetry": 0.13}}}, "ground_state": {"method": "r²SCAN", "program": "dft", "energy_above_hull_meV_per_atom": 0, "magnetic_order": "antiferromagnetic"}, "notes_on_the_results": {"notes": ["At Mn1, a coarser mesh of k-points changes the gradient by 6%.", "At Mn2, a coarser mesh of k-points changes the gradient by 11%.", "At Mn3, a coarser mesh of k-points changes the gradient by 8%.", "By Löwdin's projections, Mn1's d orbitals hold 5.52 electrons, and dxy + dx²−y² − (dxz + dyz)/2 − dz² is +0.01, with z along the axis of Vzz; Mn2's d orbitals hold 5.48 electrons, and dxy + dx²−y² − (dxz + dyz)/2 − dz² is +0.02, with z along the axis of Vzz; Mn3's d orbitals hold 5.48 electrons, and dxy + dx²−y² − (dxz + dyz)/2 − dz² is +0.02, with z along the axis of Vzz. These counts move charge from anions to cations, so they compare only between sites with like neighbours, and to about 0.03 electron. A positive imbalance makes Vzz more positive, but uneven p orbitals, which aren't counted, often outweigh it.", "At Mg, Rh1 and Rh2, a coarser mesh of k-points may change the gradient by up to a quarter, or by 0.04 × 10²¹ V/m² where it is small."]}, "run_times": {"this_property": ["r²SCAN single point with electric field gradients, 2 runs (24 atoms, spin-polarised): 2.7 min (270 k-points) and 5.8 min (576 k-points) on 16 vCPUs (Intel Xeon).", "r²SCAN single point (24 atoms, 288 k-points, spin-polarised): 4.3 min on 16 vCPUs (Intel Xeon).", "Together these used 3.4 vCPU-hours."]}}